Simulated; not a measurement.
{"formula": "IrBi2", "space_group": "Pnnm", "property": "Mössbauer parameters", "of": {"nucleus": "193Ir"}, "method": {"name": "r²SCAN+rVV10", "program": "dft", "known_error": "These runs use's own PAW data, which differ from the ground state's."}, "notes": ["Spin–orbit coupling is left out, which can move the gradients at and beside Ir and Bi. In our tests it moved some heavy elements' by next to nothing, and Bi's in Bi₂Se₃ by over half."], "caution": "The crystal's structure or ground state is in some doubt; see the notes after the results.", "values": {"sites": {"Ir": {"isomer_shift_mm_per_s": -0.43, "quadrupole_splitting_mm_per_s": 2.81, "Vzz_1e21_V_per_m2": 17.8, "asymmetry": 0.37, "Vzz_axis": "along c"}}}, "structure": {"cell": {"a": 5.769, "b": 6.82, "c": 3.815}, "sites": [["Ir", "2a", 0, 0, 0], ["Bi", "4g", 0.205, 0.3591, 0]], "relaxed_in": "r²SCAN+rVV10", "starting_structure": "a calculated one from the Open Quantum Materials Database"}, "ground_state": {"method": "r²SCAN+rVV10", "program": "dft", "energy_above_hull_meV_per_atom": 26, "magnetic_order": "none"}, "notes_on_the_results": {"notes": ["The parameters are for atoms at rest. Velocities are for the γ ray of 73 keV. The splitting has the sign of eQVzz, for the ground level's tabulated quadrupole moment Q of +751 mb (Stone, IAEA, INDC(NDS)-0833, 2021).", "By Löwdin's projections in the DFT code, Ir's d orbitals hold 8.23 electrons, and dxy + dx²−y² − (dxz + dyz)/2 − dz² is −0.03, with z along the axis of Vzz. These counts move charge from anions to cations, so they compare only between sites with like neighbours, and to about 0.03 electron. A positive imbalance makes Vzz more positive, but uneven p orbitals, which aren't counted, often outweigh it.", "The isomer shift is against Ir metal, from the density at the nucleus by a straight line that is fitted to the measured shifts of 7 sites. So few sites make the known error itself unsure, and five of them are complex ions, which we calculated in salts of our own choice.", "The remaining notes are on the crystal's structure and ground state.", "The crystal lies 26 meV per atom above another structure of this formula, one from the Materials Project in space group P2_1/c."]}, "run_times": {"this_property": ["r²SCAN+rVV10 single point with electric field gradients (6 atoms, 2,592 k-points): 61 s on 4 vCPUs (Intel Xeon).", "r²SCAN+rVV10 single point with electric field gradients on a coarser k-mesh as a check (6 atoms, 1,232 k-points): 56 s on 4 vCPUs (Intel Xeon).", "r²SCAN+rVV10 single point (6 atoms, 540 k-points): 40 s on 4 vCPUs (Intel Xeon).", "Together these used 10 vCPU-minutes."]}}